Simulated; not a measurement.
{"formula": "BeI2", "space_group": "I4_1/acd", "property": "relaxed structure and ground state", "method": {"name": "OFR2", "program": "VASP 6.6.1", "in_general": "The crystal is relaxed with density functional theory in VASP, a plane-wave PAW code, using OFR2, a meta-GGA functional that takes the density's Laplacian in place of the orbitals' kinetic energy, with spin. DFT starts from a learned potential's guess (PET-MAD or PET-OMat) where that lies near the starting structure, and from the starting structure too where the guess goes far. A few collinear magnetic orders are tried wherever a moment survives, and the relaxation keeps the starting symmetry unless such an order lowers it. All this is at 0 K, for perfectly ordered crystals, without zero-point energy, spin–orbit coupling, a Hubbard U or long-range dispersion forces. VASP gives the energies, forces and stresses, and our own optimiser moves the atoms and the cell, with the stress corrected for the finite cutoff. In our tests 14 of 17 magnets with up to four atoms gave a result, for 4 to 38 core-hours each, and most larger ones hadn't after three hours on 16 CPUs. Its stress missed its energy's slope by enough to move the volumes of elemental H, Mn and Fe by 4 to 5%, and its forces on Zr were noisy by up to 0.08 eV/Å. Two elements that it doesn't take here converged in it to energies that seem too low by over 0.1 eV per atom, and a compound could do the same.", "caveats": ["Spin–orbit coupling, which is left out, may narrow this gap. In our tests on 207 iodides, pooled over methods from PBE and r²SCAN to hybrids and G₀W₀, it took 0.2 eV off the gap in the median, and up to 0.5.", "In our tests this functional took one or more elements, which it isn't run on, to energies that seem too low by over 0.1 eV per atom. A compound could do the same."]}, "values": {"volume_Å3_per_atom": 33.09, "density_g_per_cm3": 4.4, "formation_energy_eV_per_atom": -0.61, "band_gap_eV": 4.15, "least_direct_gap_eV": 4.15, "magnetic_order": "none"}, "structure": {"origin_choice": 2, "cell": {"a": 12.231, "c": 21.233}, "sites": [["Be", "32g", 0.0935, 0.1258, 0.3117], ["I", "16d", 0, 0.25, 0.008], ["I", "16e", 0.2032, 0, 0.25], ["I", "32g", 0.0296, 0.0212, 0.8757]], "relaxed_in": "OFR2", "starting_structure": "a measured one from the Crystallography Open Database", "before_relaxation": {"space_group": "I4_1/acd", "origin_choice": 2, "cell": {"a": 12.19, "c": 21.325}, "sites": [["Be", "32g", 0.094, 0.127, 0.3118], ["I", "16d", 0, 0.25, 0.0073], ["I", "16e", 0.2057, 0, 0.25], ["I", "32g", 0.0277, 0.0202, 0.8757]]}}, "measured": ["Measured at an unlisted temperature: a = 12.190 Å and c = 21.325 Å (Zhurnal Neorganicheskoi Khimii 45, 1619, 2000; COD 1526855). The relaxed volume is 0.2% larger. In the measured cell, the relaxed fractional coordinates put every atom within 0.03 Å of its measured place."], "notes_on_the_results": {"notes": ["Relaxed BeI₂: space group I4_1/acd, 48 atoms in the primitive cell, 33.09 Å³ per atom, 4.40 g/cm³", "Neighbours: Be has 4 I at 2.40 to 2.43 Å [BeI₄ tetrahedron, angles 103 to 113°]. I1 has 2 Be at 2.41 Å (104° apart). I2 has 2 Be at 2.43 Å (113° apart). I3 has 2 Be at 2.40 and 2.42 Å (104° apart). The shortest Be–Be distance is 3.80 Å.", "Formation energy: −0.610 eV per atom, from hcp Be (space group P6_3/mmc) and solid I₂ (space group Cmce).", "Magnetism: no moments survive from a start with parallel spins.", "Band gap (OFR2): 4.15 eV, direct, at Γ. Spin–orbit coupling, which is left out, may narrow this gap. In our tests on 207 iodides, pooled over methods from PBE and r²SCAN to hybrids and G₀W₀, it took 0.2 eV off the gap in the median, and up to 0.5."]}, "run_times": {"this_calculation": ["The learned potential PET-MAD, first guess at the structure, which DFT may not use (48 atoms): 15 s on 4 vCPUs (AMD EPYC).", "VASP, OFR2 single point, 2 runs (48 atoms): 9.8 min (16 k-points) and 11 min (9 k-points, spin-polarised, light settings) on 16 vCPUs.", "The learned potential PET-OMat, finite-difference Hessian to precondition DFT's relaxation (48 atoms): 9 s on 4 vCPUs (AMD EPYC).", "VASP, OFR2 relaxation (48 atoms, 9 k-points, 4 steps): 36 min on 16 vCPUs (Intel Xeon).", "VASP, OFR2 single point with band energies (48 atoms, 2×2×2 k-mesh, bands at 27 k-points): 25 min on 16 vCPUs (Intel Xeon).", "Together these used 22 vCPU-hours."]}}